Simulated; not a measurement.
{"material": "amorphous Si₇₁H₁₉O₁₀ at 2.207 g/cm³", "family": "covalent amorphous films", "design": {"base": "Si", "second": "H", "second_percent": 19, "third": "O", "third_percent": 10, "fourth": null, "fourth_percent": 0, "packing": 97}, "nominal_atomic_percent": {"H": 19.0, "O": 10.0, "Si": 71.0}, "method": "One cell of this glass, which learned potentials quenched from the melt and DFT then relaxed. One cell's values scatter about the glass's. Springs hindered gas molecules from forming while it was hot, and where there is Si they also hinder any O from bonding to C or H. The density is an input. So fast a quench leaves far more dangling bonds than a real film has, and the composition may really crystallise or unmix. VASP then calculated the cells in r²SCAN+rVV10 at one k-point, without spin. A learned potential proposes how the ions follow a strain or a field, and directions in which it slides are pinned. That can leave one cell's modulus a fifth too high. The moduli are Voigt's averages, an upper bound. Neighbours are counted within 0.4 Å of the sum of their covalent radii but not across four-membered rings, and their means are over the atoms other than hydrogen. The mean bond length averages each kind of bond's median, and leaves out bonds to hydrogen. The formation energy is from the elements' crystals and molecules, with no correction. The electrons' responses are plain r²SCAN's. The spectrum is of independent electrons on a finer mesh, with the empty bands raised by HSE06's shift. The index is at 633 nm, from ε∞ in a finite field, with that spectrum's dispersion.", "check_against_measurements": {"summary": "Against measurements on deposited films, at their measured densities, this method's mean error, and its root-mean-square error in a change, were: Young's modulus 15% high and 31% (9 cases, and 4 with no value); index 31% high and 76% (10 cases, and 7 with no value); dielectric constant κ 4% low and 23% (13 cases, and 1 with no value). Over amorphous materials of all sorts, they were 1% high and 2% for 50 bond lengths, and 1% high and 13% for 53 coordination numbers. The index did no better than predicting no change. No formation energy or thermal conductivity was compared.", "properties": {"Young's modulus": {"bar": "missed, with an error in a change of 31%, against a bar of 22% and 143% for predicting no change", "least_change_taken_as_resolved": "37%"}, "dielectric constant κ": {"bar": "missed, with an error in a change of 23%, against a bar of 15% and 40% for predicting no change", "least_change_taken_as_resolved": "27%"}, "mean bond length": {"bar": "missed, with an error in a change of 2.7% among films, against a bar of 2% and 22% for predicting no change", "least_change_taken_as_resolved": "4%"}, "mean coordination number": {"bar": "missed, with an error in a change of 13% (15% among films), against a bar of 10% and 69% for predicting no change", "least_change_taken_as_resolved": "17%"}}, "failed": {"refractive index": "an error in a change of 76%, against a bar of 3.5% and 18% for predicting no change"}}, "atoms_in_the_cell": {"H": 22, "O": 12, "Si": 83}, "density_g_per_cm3": 2.207, "youngs_modulus_gpa": 87.495, "mean_coordination": 3.726, "mean_bond_length_angstrom": 2.258, "formation_energy_ev_per_atom": -0.225, "pressure_gpa": 1.13, "bulk_modulus_gpa": 61.072, "shear_modulus_gpa": 34.687, "hse06_gap_between_levels_at_gamma_ev": 0.724, "failures": ["It gave no response to a field. Its ε∞ was very uneven or far too large, as a level in the gap can make it, and is left out."], "structure_from_the_learned_potential": {"cubic_cell_side_angstrom": 12.418, "positions_angstrom": {"H": [[11.161, 6.26, 5.702], [9.132, 2.28, 5.558], [5.021, 11.832, 9.013], [9.277, 2.52, 10.989], [5.58, 1.285, 1.324], [7.92, 3.032, 8.913], [3.393, 8.578, 8.809], [3.427, 0.486, 9.361], [11.648, 3.953, 7.584], [2.439, 0.332, 7.598], [3.541, 8.492, 6.684], [5.004, 8.024, 9.792], [4.988, 11.618, 5.888], [11.542, 4.423, 10.184], [2.986, 10.786, 7.986], [9.941, 2.773, 7.881], [5.531, 7.332, 7.607], [7.684, 3.542, 6.818], [10.548, 4.333, 11.771], [9.967, 8.028, 4.196], [2.996, 5.885, 7.319], [5.584, 6.143, 5.92]], "O": [[7.682, 8.349, 5.845], [8.302, 10.735, 8.429], [9.795, 4.972, 7.356], [7.565, 6.036, 6.929], [6.005, 9.719, 4.505], [7.57, 8.283, 8.535], [9.707, 7.595, 7.248], [10.463, 10.729, 7.034], [6.116, 9.953, 7.183], [9.026, 0.534, 7.239], [8.846, 4.689, 4.904], [8.092, 10.936, 5.79]], "Si": [[7.486, 8.425, 12.331], [6.44, 2.186, 11.647], [12.191, 0.608, 8.112], [11.262, 1.895, 1.13], [1.95, 4.47, 1.328], [10.513, 5.529, 2.251], [4.062, 2.419, 11.687], [11.324, 9.144, 1.557], [5.507, 4.182, 3.264], [11.661, 10.621, 8.188], [7.802, 3.486, 0.773], [2.469, 1.37, 2.527], [0.338, 5.991, 1.965], [9.461, 1.102, 10.551], [2.066, 7.766, 11.489], [8.126, 10.726, 0.075], [9.502, 4.977, 0.179], [1.148, 2.47, 8.846], [4.723, 5.682, 4.824], [1.026, 4.729, 5.398], [11.275, 0.359, 11.855], [10.015, 1.367, 8.31], [11.357, 9.75, 10.382], [0.284, 10.133, 3.226], [3.602, 5.344, 8.571], [7.398, 0.079, 11.101], [3.093, 9.037, 5.379], [0.119, 0.965, 5.817], [12.025, 3.015, 4.678], [0.486, 3.93, 10.511], [6.011, 2.08, 4.294], [8.106, 7.548, 7.175], [3.683, 11.294, 5.267], [10.731, 6.318, 7.127], [0.598, 4.512, 7.679], [6.938, 9.777, 5.793], [8.978, 11.349, 7.096], [11.11, 7.406, 10.588], [9.816, 7.714, 2.745], [6.863, 5.694, 10.286], [5.442, 6.016, 12.189], [8.258, 1.605, 4.576], [0.515, 8.777, 7.447], [5.778, 11.128, 10.083], [0.789, 8.728, 5.092], [5.75, 0.441, 2.543], [1.321, 9.86, 10.668], [9.281, 12.413, 3.332], [7.472, 11.274, 2.236], [1.187, 6.67, 4.045], [3.326, 1.954, 9.524], [0.694, 2.887, 0.14], [8.449, 4.734, 6.486], [6.668, 5.364, 1.667], [4.309, 2.253, 6.075], [9.182, 2.295, 2.324], [2.387, 10.369, 1.994], [0.184, 1.519, 2.952], [4.076, 8.706, 2.071], [2.47, 11.22, 12.212], [12.401, 6.702, 8.634], [3.458, 7.324, 3.821], [7.573, 7.57, 2.111], [6.958, 9.816, 8.604], [2.343, 1.158, 0.216], [6.22, 9.354, 2.885], [2.158, 5.607, 10.399], [9.953, 3.942, 3.891], [3.531, 4.682, 12.047], [8.821, 6.773, 11.207], [10.472, 10.669, 12.366], [3.69, 11.943, 3.073], [0.048, 7.524, 0.239], [6.685, 3.424, 9.636], [3.288, 3.49, 2.918], [5.332, 6.825, 8.974], [4.336, 8.119, 12.265], [4.737, 3.24, 8.238], [4.735, 10.449, 12.045], [3.176, 4.029, 5.162], [2.5, 0.647, 6.153], [11.628, 12.108, 3.995], [2.354, 9.601, 8.601]]}}, "structure_relaxed_by_dft": {"cubic_cell_side_angstrom": 12.418, "positions_angstrom": {"H": [[11.114, 6.365, 5.638], [9.154, 2.295, 5.623], [4.909, 11.782, 8.973], [9.284, 2.514, 10.973], [5.568, 1.252, 1.332], [7.932, 3.011, 8.928], [3.56, 8.871, 8.827], [3.427, 0.473, 9.387], [11.619, 3.907, 7.653], [2.414, 0.489, 7.611], [3.549, 8.431, 6.701], [4.946, 8.004, 9.777], [5.017, 11.639, 5.899], [11.586, 4.489, 10.208], [2.838, 10.975, 7.953], [9.915, 2.794, 7.917], [5.518, 7.369, 7.563], [7.633, 3.578, 6.823], [10.614, 4.253, 11.791], [10.022, 7.951, 4.225], [2.993, 5.817, 7.265], [5.574, 6.153, 5.953]], "O": [[7.739, 8.386, 5.877], [8.255, 10.763, 8.417], [9.815, 4.966, 7.263], [7.573, 6.066, 6.942], [6.011, 9.664, 4.492], [7.54, 8.311, 8.566], [9.71, 7.599, 7.35], [10.435, 10.758, 7.039], [6.084, 9.934, 7.162], [8.996, 0.563, 7.25], [8.796, 4.691, 4.866], [8.045, 10.985, 5.785]], "Si": [[7.793, 8.445, 12.34], [6.402, 2.19, 11.635], [12.195, 0.627, 8.093], [11.263, 1.89, 1.134], [1.96, 4.46, 1.354], [10.502, 5.476, 2.229], [4.045, 2.426, 11.687], [11.344, 9.085, 1.563], [5.557, 4.184, 3.261], [11.628, 10.631, 8.203], [7.815, 3.459, 0.73], [2.489, 1.377, 2.559], [0.335, 5.966, 1.976], [9.452, 1.092, 10.537], [2.073, 7.781, 11.43], [8.008, 10.793, 0.05], [9.533, 4.911, 0.138], [1.169, 2.484, 8.875], [4.753, 5.667, 4.832], [1.004, 4.723, 5.403], [11.128, 0.245, 11.955], [10.014, 1.378, 8.309], [11.35, 9.733, 10.377], [0.301, 10.099, 3.235], [3.621, 5.317, 8.528], [7.354, 0.106, 10.992], [3.106, 8.999, 5.4], [0.115, 0.959, 5.81], [12.007, 3.008, 4.673], [0.516, 3.958, 10.545], [6.037, 2.073, 4.276], [8.113, 7.575, 7.218], [3.699, 11.264, 5.322], [10.725, 6.339, 7.077], [0.566, 4.485, 7.677], [6.932, 9.778, 5.786], [8.944, 11.376, 7.093], [11.162, 7.377, 10.545], [9.849, 7.673, 2.768], [6.85, 5.714, 10.262], [5.439, 6.022, 12.182], [8.306, 1.61, 4.625], [0.555, 8.806, 7.495], [5.689, 11.129, 10.062], [0.796, 8.732, 5.131], [5.721, 0.419, 2.562], [1.316, 9.908, 10.667], [9.289, 12.413, 3.342], [7.456, 11.259, 2.246], [1.178, 6.677, 4.065], [3.346, 1.948, 9.518], [0.708, 2.877, 0.142], [8.418, 4.752, 6.462], [6.692, 5.351, 1.633], [4.321, 2.254, 6.035], [9.169, 2.247, 2.292], [2.379, 10.345, 2.022], [0.189, 1.513, 2.947], [4.045, 8.646, 2.086], [2.497, 11.213, 12.243], [12.415, 6.688, 8.577], [3.456, 7.282, 3.834], [7.601, 7.554, 2.112], [6.909, 9.844, 8.597], [2.371, 1.15, 0.245], [6.202, 9.317, 2.867], [2.214, 5.594, 10.372], [9.923, 3.924, 3.89], [3.538, 4.693, 12.053], [8.896, 6.703, 11.147], [10.385, 10.52, 12.372], [3.659, 11.923, 3.128], [0.078, 7.485, 0.219], [6.685, 3.426, 9.62], [3.316, 3.498, 2.935], [5.318, 6.839, 8.926], [4.304, 8.132, 12.268], [4.756, 3.213, 8.201], [4.799, 10.482, 12.111], [3.164, 4.049, 5.165], [2.51, 0.65, 6.137], [11.654, 12.087, 3.993], [2.381, 9.731, 8.608]]}}, "run_times": ["melt and quenches on learned NEPs in LAMMPS, and an anneal on PET-MAD-S 1.6, 6 runs (114 to 117 atoms): 5,055 to 6,121 s each on 4 vCPUs (AMD EPYC).", "r²SCAN+rVV10 relaxation in VASP, 6 runs (114 to 117 atoms): 396 to 1,560 s each on 16 vCPUs (AMD EPYC, Intel Xeon).", "r²SCAN response to a field in VASP, 4 runs (114 to 117 atoms): 1,115 to 2,680 s each on 16 vCPUs (AMD EPYC, Intel Xeon).", "r²SCAN+rVV10 force constants in VASP, 4 runs (114 to 117 atoms): 701 to 1,485 s each on 16 vCPUs (AMD EPYC).", "r²SCAN+rVV10 elastic constants in VASP, 6 runs (114 to 117 atoms): 1,158 to 1,615 s each on 16 vCPUs (AMD EPYC).", "HSE06 levels in VASP, 4 runs (114 to 117 atoms): 97 to 164 s each on 16 vCPUs (AMD EPYC).", "r²SCAN optical spectrum in VASP, 4 runs (114 to 117 atoms): 625 to 1,355 s each on 16 vCPUs (AMD EPYC, Intel Xeon).", "r²SCAN response to a field in VASP (again, by damped steps, as the Born charges had missed their sum rule) (114 atoms): 14,431 s on 16 vCPUs (AMD EPYC)."]}